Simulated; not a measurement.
{"material": "amorphous SiO₂/largely crystalline HfO₂ with an oxide layer of 75% In and 25% Mg", "family": "dipole layers between amorphous silica and largely crystalline hafnia", "design": {"dopant": "Mg", "codopant": "In", "share": 75}, "added_cations_1e14_per_cm2": {"In": 5.44, "Mg": 1.81}, "method": "Learned potentials made this structure. NEP89 quenched the two films, and PET-MAD relaxed them, and then, with every mass set to 25 u, melted the middle of the stack at 5000 K, held it at 3200 K for 4.5 ps, cooled it to 1400 K in 9 ps and then to 100 K, and relaxed it. r²SCAN at 500 eV (PAW, Γ point, dipole correction) then relaxed it for up to 12 steps, towards 0.12 eV/Å. Atoms tagged 0 stayed where the potentials put them, and those tagged 2 moved as one body. The undoped stacks' and crystalline oxides' values were calculated beforehand in the DFT code, with the same PAW files. A threshold shift is the vacuum step of a blank, which is the same stack with a layer of HfO₂, less this stack's.", "check_against_measurements": "This method missed its check: for six elements, differences between mean shifts were 0.32 V off, where 0.25 was allowed and predicting no change gives 0.44. That supports a large change's direction, and not its size. The other quantities are unchecked. No measured shift was compared for In.", "limits": "There is no silicon channel, gate metal or fixed charge, and the layer was put at the interface by hand. The potentials have no explicit long-range electrostatics. PET-MAD's energies favour large dipoles more than r²SCAN's do, so it probably exaggerates differences between layers. The slab's free faces can set its gap. The melt's height is fixed by an assumed volume for each oxide, which the added thickness mostly repeats.", "note": "This is one small glass. Its step scatters from glass to glass by 0.6 to 1.2 V, depending on the layer, so only the mean of many is a prediction. A state's shares are as the DFT code divides it among the atoms, and another division would give other shares.", "zero_of_the_shifts": "The blank only adds HfO₂ to HfO₂, which should shift nothing, yet its vacuum step lies 0.26 ± 0.05 V from that of the stack with no layer, for an unknown cause. So the zero of these shifts is unsure by about that much, and those from the blank were mostly more negative than the measured ones.", "threshold_shift_of_all_cells_V": {"mean": -0.276, "standard_error": 0.065, "cells": 128, "mean_from_the_stack_with_no_layer": -0.012}, "r2SCAN": {"vacuum_step_hafnia_less_silica_eV": -1.687, "slab_gap_eV": 3.341, "highest_filled_state_shares": {"O": 0.95, "Si": 0.0, "Hf": 0.05, "In": 0.0, "Mg": 0.0}, "lowest_empty_state_shares": {"O": 0.57, "Si": 0.03, "Hf": 0.1, "In": 0.3, "Mg": 0.01}, "threshold_shift_V": 0.771, "largest_force_left_eV_per_angstrom": 0.093, "dopants": {"In": {"effective_coordination_number": 4.47, "oxygen_bond_angstrom": 2.107, "share_of_its_oxygens_on_Si": 0.46, "share_of_its_oxygens_on_Hf": 0.54}, "Mg": {"effective_coordination_number": 4.05, "oxygen_bond_angstrom": 1.991, "share_of_its_oxygens_on_Si": 0.56, "share_of_its_oxygens_on_Hf": 0.44}}, "Si_O_Si_bridges": 38, "oxygens_on_one_Si": 20, "O_O_bonds": 0}, "structure_from_the_learned_potentials": {"cell_angstrom": [10.5, 10.5, 29.0], "elements": "O O O O O O O O O O Si O O Si O Si O Si Si Si O O Si O Si Si O O O O O O O O O Si Si Si Si O O O O Si Si Si Si O O O O O O Si O Si Si Si O Si Si O O O Si O O O O O O O O O Hf O O Hf O O O O Hf Hf O Hf Hf O O O O O O O Hf Hf Hf O O O Hf O O O O Hf O O O O O Hf Hf O O O O Hf O O O Hf Hf O O Hf Hf O O O Hf O Hf O O Hf Hf O Hf O Hf O O O In In In In O O O O O O Mg O O O In O In Mg O", "tags": "1111110101100110011011001100011111101000000011001010110101000101010000002122121222221111211211111221122111122212122222112121221122222111112122111111111111111111111", "positions_angstrom": [[3.114, 6.269, 12.983], [4.666, 4.117, 12.459], [9.168, 9.761, 10.71], [0.711, 0.83, 10.387], [9.583, 5.924, 11.087], [3.547, 9.495, 15.148], [4.453, 9.65, 6.777], [5.918, 9.339, 12.766], [8.537, 1.467, 6.329], [7.594, 4.645, 10.002], [4.424, 5.668, 12.193], [7.376, 3.233, 5.016], [0.946, 4.693, 7.018], [6.183, 6.404, 19.084], [5.733, 0.078, 10.548], [6.876, 3.673, 8.939], [5.668, 2.308, 6.541], [4.937, 10.38, 11.924], [0.785, 2.497, 10.32], [7.638, 4.477, 6.057], [9.912, 3.446, 10.163], [6.965, 2.116, 9.428], [7.037, 1.801, 5.801], [3.736, 7.984, 8.836], [2.656, 2.542, 15.749], [10.207, 10.267, 9.608], [4.227, 7.091, 6.43], [0.634, 2.072, 6.609], [2.06, 8.692, 6.911], [9.29, 1.495, 15.902], [1.473, 6.802, 17.2], [4.202, 5.985, 10.597], [5.638, 6.614, 12.741], [1.543, 2.853, 11.673], [3.432, 2.763, 14.376], [10.15, 5.696, 7.041], [6.272, 7.921, 12.057], [1.544, 3.213, 7.347], [5.978, 0.838, 9.188], [6.539, 0.26, 5.424], [0.088, 8.867, 8.743], [5.784, 6.479, 8.406], [7.687, 3.846, 7.555], [4.573, 2.698, 7.667], [2.527, 6.302, 14.493], [4.857, 7.079, 9.59], [0.469, 8.68, 7.161], [9.09, 5.178, 5.916], [5.853, 7.963, 10.507], [5.279, 3.87, 8.581], [3.5, 9.666, 11.762], [10.352, 9.984, 6.385], [4.683, 1.073, 18.856], [8.408, 4.054, 14.25], [9.738, 0.863, 8.516], [8.957, 6.493, 12.43], [5.798, 6.813, 6.799], [9.22, 4.885, 9.898], [4.536, 1.378, 8.623], [9.944, 0.983, 6.915], [3.575, 8.362, 7.247], [7.885, 7.72, 12.166], [6.461, 5.6, 5.97], [9.34, 4.474, 15.545], [6.073, 9.755, 6.64], [9.16, 2.912, 13.367], [9.519, 5.755, 8.535], [6.605, 8.215, 6.488], [3.15, 3.108, 7.006], [6.627, 10.364, 8.056], [1.504, 2.949, 8.935], [10.481, 7.232, 6.644], [4.638, 1.362, 22.167], [9.916, 5.408, 20.414], [1.136, 8.083, 23.557], [1.133, 9.337, 21.973], [3.64, 6.295, 15.679], [6.384, 5.499, 22.456], [6.97, 3.658, 14.775], [1.138, 6.612, 22.169], [6.384, 4.124, 23.926], [8.132, 9.339, 21.974], [9.885, 5.5, 22.456], [4.637, 2.832, 23.558], [9.771, 8.161, 19.104], [0.949, 3.536, 19.873], [2.652, 1.066, 18.463], [10.195, 4.649, 18.197], [8.135, 6.615, 22.166], [3.996, 9.307, 17.917], [2.822, 10.35, 20.256], [1.138, 4.086, 21.977], [6.499, 5.419, 20.338], [6.503, 0.152, 20.343], [4.835, 9.666, 19.708], [8.063, 8.264, 17.831], [7.72, 0.159, 15.862], [2.887, 1.684, 23.984], [2.885, 4.125, 23.935], [7.613, 6.193, 18.287], [8.288, 4.259, 19.633], [9.88, 1.685, 23.984], [2.887, 6.936, 23.984], [6.851, 2.8, 19.994], [1.361, 10.0, 17.977], [10.221, 1.46, 14.127], [2.794, 2.601, 19.963], [6.385, 9.376, 23.932], [8.136, 1.367, 22.158], [4.635, 6.614, 22.165], [8.229, 10.4, 17.971], [9.883, 0.249, 22.457], [3.136, 5.52, 17.478], [6.384, 6.933, 23.983], [9.885, 6.935, 23.982], [4.641, 9.338, 21.971], [4.632, 4.087, 21.975], [2.885, 0.25, 22.456], [6.16, 8.032, 19.277], [1.8, 7.677, 19.772], [1.134, 1.362, 22.173], [0.845, 9.378, 19.833], [4.637, 8.083, 23.556], [9.849, 0.188, 20.341], [2.886, 9.376, 23.925], [8.135, 2.833, 23.553], [10.018, 3.072, 16.967], [4.85, 5.847, 18.373], [8.135, 4.091, 21.971], [6.39, 1.682, 23.981], [8.134, 8.084, 23.557], [9.884, 4.127, 23.928], [6.388, 0.247, 22.456], [3.185, 1.218, 16.526], [8.384, 2.733, 18.072], [0.441, 6.505, 18.985], [8.211, 1.182, 19.585], [1.701, 7.76, 14.658], [1.135, 2.835, 23.561], [6.728, 9.032, 16.446], [2.886, 5.497, 22.461], [9.88, 9.376, 23.929], [2.944, 3.707, 16.842], [2.068, 5.126, 19.271], [2.485, 9.333, 13.451], [10.331, 6.465, 15.324], [4.858, 2.681, 20.233], [2.387, 8.665, 16.642], [1.365, 5.224, 14.751], [0.711, 10.39, 13.313], [4.739, 1.339, 12.59], [9.584, 2.784, 20.243], [8.645, 0.002, 14.045], [6.053, 1.059, 15.509], [4.851, 10.224, 16.331], [8.288, 5.405, 13.369], [0.936, 2.251, 18.237], [9.248, 7.781, 16.379], [9.479, 9.295, 12.615], [10.034, 7.353, 13.283], [5.494, 2.557, 14.096], [3.26, 2.769, 12.378], [1.055, 2.402, 15.403]]}, "structure_after_r2SCAN": {"cell_angstrom": [10.5, 10.5, 29.0], "elements": "O O O O O O O O O O Si O O Si O Si O Si Si Si O O Si O Si Si O O O O O O O O O Si Si Si Si O O O O Si Si Si Si O O O O O O Si O Si Si Si O Si Si O O O Si O O O O O O O O O Hf O O Hf O O O O Hf Hf O Hf Hf O O O O O O O Hf Hf Hf O O O Hf O O O O Hf O O O O O Hf Hf O O O O Hf O O O Hf Hf O O Hf Hf O O O Hf O Hf O O Hf Hf O Hf O Hf O O O In In In In O O O O O O Mg O O O In O In Mg O", "tags": "1111110101100110011011001100011111101000000011001010110101000101010000002122121222221111211211111221122111122212122222112121221122222111112122111111111111111111111", "positions_angstrom": [[3.154, 6.274, 13.063], [4.696, 4.147, 12.475], [9.182, 9.789, 10.728], [0.723, 0.842, 10.381], [9.598, 5.948, 11.098], [3.518, 9.669, 15.239], [4.453, 9.65, 6.777], [5.957, 9.367, 12.764], [8.537, 1.467, 6.329], [7.598, 4.644, 10.005], [4.442, 5.705, 12.221], [7.376, 3.233, 5.016], [0.946, 4.693, 7.018], [6.179, 6.571, 19.177], [5.714, 0.118, 10.569], [6.876, 3.673, 8.939], [5.668, 2.308, 6.541], [4.943, 10.402, 11.957], [0.79, 2.51, 10.323], [7.638, 4.477, 6.057], [9.918, 3.463, 10.178], [6.966, 2.117, 9.425], [7.037, 1.801, 5.801], [3.736, 7.984, 8.836], [2.677, 2.684, 15.829], [10.217, 10.274, 9.609], [4.227, 7.091, 6.43], [0.634, 2.072, 6.609], [2.06, 8.692, 6.911], [9.291, 1.619, 16.012], [1.506, 6.978, 17.293], [4.203, 6.022, 10.627], [5.668, 6.647, 12.745], [1.552, 2.875, 11.672], [3.447, 2.885, 14.447], [10.15, 5.696, 7.041], [6.298, 7.95, 12.046], [1.544, 3.213, 7.347], [5.978, 0.838, 9.188], [6.539, 0.26, 5.424], [0.088, 8.867, 8.743], [5.784, 6.479, 8.406], [7.687, 3.846, 7.555], [4.573, 2.698, 7.667], [2.549, 6.394, 14.562], [4.862, 7.09, 9.594], [0.469, 8.68, 7.161], [9.09, 5.178, 5.916], [5.866, 7.978, 10.501], [5.279, 3.87, 8.581], [3.523, 9.648, 11.818], [10.352, 9.984, 6.385], [4.687, 1.267, 18.985], [8.432, 4.158, 14.318], [9.738, 0.863, 8.516], [8.998, 6.562, 12.435], [5.798, 6.813, 6.799], [9.224, 4.902, 9.911], [4.536, 1.378, 8.623], [9.944, 0.983, 6.915], [3.575, 8.362, 7.247], [7.912, 7.766, 12.154], [6.461, 5.6, 5.97], [9.341, 4.594, 15.626], [6.073, 9.755, 6.64], [9.202, 2.994, 13.472], [9.519, 5.755, 8.535], [6.605, 8.215, 6.488], [3.15, 3.108, 7.006], [6.627, 10.364, 8.056], [1.504, 2.949, 8.935], [10.481, 7.232, 6.644], [4.637, 1.556, 22.276], [9.915, 5.598, 20.509], [1.134, 8.277, 23.665], [1.132, 9.531, 22.082], [3.652, 6.405, 15.756], [6.383, 5.692, 22.565], [6.976, 3.772, 14.797], [1.137, 6.805, 22.277], [6.383, 4.318, 24.035], [8.131, 9.533, 22.082], [9.884, 5.694, 22.565], [4.636, 3.025, 23.667], [9.77, 8.337, 19.167], [0.954, 3.709, 19.985], [2.659, 1.236, 18.562], [10.209, 4.8, 18.288], [8.134, 6.808, 22.275], [3.991, 9.515, 18.017], [2.812, 10.52, 20.357], [1.137, 4.279, 22.085], [6.497, 5.606, 20.445], [6.514, 0.322, 20.45], [4.837, 9.856, 19.811], [8.067, 8.41, 17.902], [7.715, 0.302, 15.949], [2.886, 1.878, 24.093], [2.884, 4.318, 24.043], [7.608, 6.357, 18.38], [8.289, 4.425, 19.744], [9.879, 1.879, 24.092], [2.886, 7.129, 24.093], [6.858, 2.977, 20.103], [1.363, 10.166, 18.079], [10.235, 1.546, 14.251], [2.795, 2.769, 20.074], [6.384, 9.569, 24.04], [8.135, 1.561, 22.266], [4.634, 6.807, 22.274], [8.214, 10.552, 18.073], [9.882, 0.443, 22.566], [3.141, 5.665, 17.564], [6.383, 7.126, 24.092], [9.884, 7.129, 24.091], [4.64, 9.532, 22.08], [4.631, 4.28, 22.084], [2.884, 0.443, 22.565], [6.137, 8.195, 19.364], [1.763, 7.831, 19.903], [1.133, 1.556, 22.282], [0.836, 9.546, 19.933], [4.636, 8.277, 23.665], [9.851, 0.362, 20.447], [2.884, 9.57, 24.034], [8.134, 3.027, 23.661], [10.034, 3.21, 17.071], [4.853, 5.988, 18.468], [8.134, 4.285, 22.079], [6.389, 1.876, 24.09], [8.133, 8.277, 23.666], [9.883, 4.32, 24.036], [6.386, 0.44, 22.564], [3.233, 1.389, 16.634], [8.408, 2.883, 18.189], [0.432, 6.674, 19.06], [8.214, 1.344, 19.683], [1.74, 7.858, 14.691], [1.134, 3.028, 23.669], [6.72, 9.184, 16.545], [2.885, 5.69, 22.57], [9.879, 9.57, 24.037], [2.904, 3.858, 16.928], [2.063, 5.291, 19.347], [2.496, 9.45, 13.521], [10.326, 6.602, 15.348], [4.862, 2.885, 20.34], [2.388, 8.832, 16.738], [1.364, 5.342, 14.844], [0.709, 10.491, 13.389], [4.717, 1.344, 12.663], [9.585, 2.97, 20.362], [8.667, 0.077, 14.154], [6.064, 1.191, 15.538], [4.842, 10.4, 16.404], [8.354, 5.491, 13.409], [0.931, 2.4, 18.363], [9.254, 7.912, 16.446], [9.476, 9.407, 12.661], [10.061, 7.449, 13.29], [5.51, 2.662, 14.088], [3.25, 2.813, 12.431], [1.075, 2.498, 15.507]]}, "run_times": ["melt and quench of 2 cells with the learned potential PET-MAD, 64 runs (163 atoms): 2,043 to 5,865 s each on 4 vCPUs (AMD EPYC, Intel Xeon).", "r²SCAN relaxation, 128 runs (163 atoms): 87 to 713 s each on 16 vCPUs (AMD EPYC, Intel Xeon).", "HSE06 single point, 4 runs (163 atoms): 634 to 851 s each on 16 vCPUs (AMD EPYC, Intel Xeon)."]}